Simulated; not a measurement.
{"formula": "Y12Ni5Sn", "space_group": "Immm", "property": "relaxed structure and formation energy", "method": {"name": "r²SCAN", "program": "dft", "known_error": "On alloys and other crystals with few anions or none in our tests, it missed measured formation enthalpies by 0.05 eV per atom and volumes by 1.5% on average. Its competing phases and elements may have used any of our builds. Put on one zero, their energies agreed within 0.13 meV per atom in nine of ten, but about one magnetic run in fifty ended in another state."}, "notes": ["A learned potential took the relaxation's first steps, and DFT finished it. No distortion of lower symmetry was looked for, except any that an order of spins or orbitals brings, so the crystal may be unstable against one.", "The values with spin–orbit coupling rest on a further run, with no atom moved. All the others leave it out.", "The hull is built from a list of measured and predicted phases of these elements, in the same method. Most of those were relaxed by a learned potential and then loosely by DFT, which in a few left the potential's cell as it was.", "In our tests the cohesive energies of 22 transition metals missed by 0.4 eV per atom on average, and a compound carries its elements' errors in proportion.", "The states at the Fermi level are averaged over about 0.1 eV.", "A label such as Y1 counts that element's sites, in the structure's order.", "The formation energy is relative to hcp Y (ferromagnetic in r²SCAN, unlike the real metal; the moments lower that metal by about 40 meV per Y atom), ferromagnetic fcc Ni and grey Sn.", "Our list of phases has no other structure of this formula, so none was compared.", "r²SCAN puts grey tin, the reference for Sn, about 0.1 eV per atom too far below white tin, the metal (against the real difference in Mehl et al., arXiv:2010.07168). So a metal's formation energy can be about 0.1 eV too high for each Sn atom, as our fit to measured intermetallics also finds, with a wide scatter. That changes its energy above the hull only where elemental Sn is a competing phase."], "values": {"formation_energy_eV_per_atom": -0.356, "energy_above_hull_meV_per_atom": 0, "cohesive_energy_eV_per_atom": 4.58, "band_gap_eV": 0.0, "states_at_fermi_level_per_eV_per_atom": 0.89, "unenhanced_sommerfeld_coefficient_mJ_per_K2_per_mol_of_atoms": 2.09, "density_g_per_cm3": 5.48, "volume_Å3_per_atom": 24.91, "magnetic_order": "none", "formation_energy_with_spin_orbit_eV_per_atom": -0.357, "band_gap_with_spin_orbit_eV": 0.0, "states_at_fermi_level_with_spin_orbit_per_eV_per_atom": 0.89, "dimensions_of_bonding": 3, "is_polar": false, "nearest_neighbours_Å": {"Ni–Ni": 2.45, "Y–Ni": 2.66, "Y–Sn": 3.36}, "neighbours": {"Y1": "3 Ni (1 at 2.66, 1 at 2.76 and 1 at 3.41 Å, the nearest two 82° apart), 1 Sn at 3.44 Å and 9 Y at 3.47 to 3.71 Å", "Y2": "3 Ni (1 at 2.68 and 2 at 2.83 Å), 1 Sn at 3.36 Å and 10 Y at 3.50 to 3.67 Å", "Y3": "4 Ni (2 at 2.86, 1 at 3.30 and 1 at 3.32 Å, the nearest two 51° apart), 9 Y at 3.47 to 3.67 Å and 1 Sn at 3.61 Å", "Ni1": "8 Y (4 at 2.76 and 4 at 3.30 Å)", "Ni2 and Ni3": "1 Ni at 2.45 to 2.56 Å and 8 Y (6 at 2.66 to 2.86 and 2 at 3.32 to 3.41 Å)", "Sn": "12 Y (4 at 3.36, 4 at 3.44 and 4 at 3.61 Å) [icosahedron]"}, "lowest_mixture_of_other_formulas": [{"formula": "Y12Ni6Sn", "space_group": "Im-3", "share_of_atoms": 0.642, "formation_energy_eV_per_atom": -0.38, "structure_is_by_analogy": true}, {"formula": "Y3Ni", "space_group": "Pnma", "share_of_atoms": 0.299, "formation_energy_eV_per_atom": -0.206, "structure_is_from": "the Materials Project"}, {"formula": "Y5Sn3", "space_group": "P6_3/mcm", "share_of_atoms": 0.058, "formation_energy_eV_per_atom": -0.866, "structure_is_from": "the Materials Project"}], "energy_above_that_mixture_meV_per_atom": 0}, "structure": {"cell": {"a": 9.389, "b": 9.658, "c": 9.89}, "sites": [["Y", "8l", 0, 0.1921, 0.2072], ["Y", "8m", 0.3059, 0, 0.3232], ["Y", "8n", 0.2979, 0.1815, 0], ["Ni", "2a", 0, 0, 0], ["Ni", "4g", 0, 0.3674, 0], ["Ni", "4j", 0.5, 0, 0.1239], ["Sn", "2c", 0.5, 0.5, 0]], "relaxed_in": "r²SCAN", "before_relaxation": {"source": "a calculated one from the Alexandria database", "space_group": "Immm", "cell": {"a": 9.415, "b": 9.631, "c": 9.934}, "sites": [["Y", "8l", 0, 0.1916, 0.2117], ["Y", "8m", 0.305, 0, 0.3222], ["Y", "8n", 0.2944, 0.182, 0], ["Ni", "2a", 0, 0, 0], ["Ni", "4g", 0, 0.3658, 0], ["Ni", "4j", 0.5, 0, 0.123], ["Sn", "2c", 0.5, 0.5, 0]]}}, "notes_on_the_results": {"notes": ["The relaxed crystal is itself among the listed phases, one from Alexandria.", "No lower state came from starting with parallel or opposed spins. The relaxation ended with a net 0.17 μB in its cell of 18 atoms, which counts as only a trace, so the final run had no spin."]}, "run_times": {"relaxation_and_ground_state": ["The learned potential PET-OMat, first guess at the structure, which DFT may not use (18 atoms): 7 s on 4 vCPUs (AMD EPYC).", "r²SCAN single point, 2 runs (18 atoms): 22 s (96 k-points, light settings) and 62 s (3×3×3 k-mesh, spin-polarised) on 4 vCPUs (AMD EPYC).", "r²SCAN single point, 12 runs (18 atoms): from 15 s (6×6×6 k-mesh) to 50 s (96 k-points, spin-polarised, light settings) on 16 vCPUs (AMD EPYC), summing to 5.0 min.", "r²SCAN relaxation (18 atoms, 96 k-points, spin-polarised, 5 steps): 58 s on 16 vCPUs (AMD EPYC).", "r²SCAN single point with band energies (18 atoms, 96 k-points, bands at 107 k-points): 29 s on 16 vCPUs (AMD EPYC).", "r²SCAN single point with density of states (18 atoms, 45 k-points, 360-point k-mesh for the density of states): 16 s on 16 vCPUs (AMD EPYC).", "r²SCAN+SOC single point with density of states (18 atoms, 45 k-points, 360-point k-mesh for the density of states): 63 s on 16 vCPUs (AMD EPYC).", "Together these used 2.2 vCPU-hours."]}}